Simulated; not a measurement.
{"formula": "Ca2NF", "space_group": "Fd-3m", "property": "point defect", "of": {"defect": "Ca vacancy"}, "method": {"name": "r²SCAN supercell at one k-point, searched from several starting structures in PBEsol, corrected for its size, and set against HSE06's band edges", "program": "VASP 6.6.1, with our DFT code for the band edges and the permittivity, and pydefect 0.10.1 for the correction", "known_error": "This sort of defect wasn't checked systematically, but donors' levels deeper than 0.1 eV were 0.4 eV from measured ones on average, and anion vacancies' 0.6 eV, and localised holes were up to 0.8 eV too deep; formation energies were 0.5 eV off for Schottky and Frenkel pairs, nearly all in halides, and a like calculation of neutral oxygen vacancies was 0.8 eV off."}, "notes": ["At a charge of 0 or above, the vacancy's holes can bond the anions around it in many ways. So further starting structures brought those anions together, or moved one towards the empty site. The most promising new structures, if any, were also relaxed in r²SCAN, and count where it finds them clearly lower. A still lower one isn't ruled out.", "F₂ and N₂ are taken as no richer than at 1000 K and 1 bar, and all else is at 0 K.", "The remaining notes are on the crystal's structure and ground state.", "The gap in r²SCAN is typically 20 to 30% too narrow, by our tests."], "caution": "Some of these results are doubtful; see the notes after them.", "values": {"host_band_gap_eV": 3.0, "stable_charges": null, "transition_levels": [{"charges": "0/-1", "above_valence_band_eV": null, "below_conduction_band_eV": null}, {"charges": "-1/-2", "above_valence_band_eV": 1.55, "below_conduction_band_eV": 1.45, "kind": "hole localised at the defect"}], "formation_energy_with_fermi_level_at_valence_band_top_eV": {"+4": 0.14, "+3": 0.83, "0": null, "-1": 4.52, "-2": 6.07}, "formation_energy_with_fermi_level_in_mid_gap_eV": 3.02, "growth_for_these_energies": {"favours_the_defect": "most", "chemical_potentials_from_elements_at_0_K_eV": {"Ca": -1.1}, "in_equilibrium_with": ["N₂ gas at 1000 K and 1 bar", "solid CaF₂ from the Materials Project"]}, "opposite_growth": {"chemical_potentials_from_elements_at_0_K_eV": {"Ca": -0.02}, "in_equilibrium_with": ["solid CaF₂ from the Materials Project", "solid Ca₂N from the Materials Project"], "adds_to_formation_energy_eV": 1.08}, "unpaired_electrons": {"-1": 1, "-2": 0}, "capture_of_a_carrier": {"charge_before": -1, "captures": "electron", "zero_phonon_line_eV": 1.44, "relaxation_energy_eV": 0.64, "mean_phonon_energy_meV": 49, "huang_rhys_factor": 13.0, "classical_barrier_to_nonradiative_capture_eV": 0.26, "emission_peak_if_radiative_eV": 0.81, "emission_width_at_300_K_eV": 0.48}}, "structure": {"origin_choice": 2, "cell": {"a": 9.93}, "sites": [["Ca", "32e", 0.2396, 0.2396, 0.2396], ["N", "16c", 0, 0, 0], ["F", "16d", 0.5, 0.5, 0.5]], "relaxed_in": "r²SCAN", "starting_structure": "a calculated one from the Open Quantum Materials Database"}, "ground_state": {"method": "r²SCAN", "program": "our DFT code", "energy_above_hull_meV_per_atom": 0, "magnetic_order": "none"}, "notes_on_the_results": {"notes": ["Charges from +4 to −2 were calculated, in a supercell of 64 atoms whose images lie 9.9 Å apart. There, at one mean-value k-point, away from Γ, VASP relaxed 42 defect structures with PBEsol, and then, with r²SCAN, the best at each charge that the defect held. A relaxation stops, often at its first step in the second functional, once it is predicted to gain under 4 meV more in the first or 8 meV in the second, and that gain is counted. One that runs out of steps may have up to 50 meV left. The size correction (after Kumagai and Oba) uses a static permittivity of 17.0.", "Aligned by the mean electrostatic potential, HSE06's valence-band top lies 0.48 eV below r²SCAN's, and its conduction-band bottom 0.24 eV above r²SCAN's, whose gap is 2.27 eV with the supercell's settings. Unless it is said below, a deep level stays put while those edges move, so its depth changes by that edge's shift.", "At the level (−1/−2) the hole is localised on a single N (one with 5 Ca neighbours). Its energy is taken from the orbital that it empties, in the distorted cell with that orbital filled, since r²SCAN would spread it out, and moves with the valence-band top from r²SCAN to HSE06.", "At a charge of −2, its 3 nearest N (at first 2.38 Å away) move about 0.2 Å outwards, and its 3 nearest F (at first 2.59 Å away) move about 0.2 Å outwards. At a charge of +3, with one unpaired electron and 73% of the atoms' spin on five Ca and one N, one N atom nearby moves 2.4 Å, into the empty site, and then has 2 N at 1.34 Å. At a charge of +4, one N atom nearby moves 2.2 Å, into the empty site, and then has 2 N at 1.33 Å. At a charge of −1 the defect has the localised hole. 61% of its orbital is on one N, with 10% on one Ca and 7% on another N nearby. The first N's 5 bonds to Ca, of 2.24 to 2.32 Å, lengthen by between 0.02 and 0.09 Å.", "At a charge of −1 the defect can capture an electron from the conduction-band bottom, which frees 1.44 eV. The atoms then move, by 1.5 amu^½ Å in mass-weighted distance, and give 0.64 eV to phonons, so the emission peaks at 0.81 eV. Of that relaxation, 0.32 eV is the correction for the cell's size, mostly for the ions' polarisation beyond it. The motion and its forces are only those within the cell. By the forces that set off that motion, the phonons' mean energy is 49 meV, and so the Huang–Rhys factor is 13. That makes the band 0.42 eV wide at half its height in the cold, and 0.48 eV at 300 K. The two states' parabolas cross 0.26 eV up, which is the classical barrier to capture without light. Any error in HSE06's gap passes into these energies. Stiff modes rule the phonons' mean energy, so the Huang–Rhys factor is a lower bound. In our tests in GaN, this method's emission peaks were 0.15 to 0.9 eV too low.", "These further numbers aren't settled. A state at a charge of +2 isn't counted, since this method can't put a further, loosely held hole on the same footing as the trapped first one. If it is counted, then by r²SCAN's own states, at +4, +3, +2, +1, 0, −1 and −2, without the trapped one, the metastable (0/−1) lies 0.01 eV above the valence-band top, (+3/−1) lies 0.97 eV above the valence-band top and the metastable (+3/+2) lies 1.01 eV above the valence-band top.", "By this method a hole also traps itself in the perfect crystal, by 0.51 eV, so no more than the rest of its depth binds it to the defect. Whether a charge more positive than 0 is stable isn't known, since that turns on an energy that this method can't give.", "These numbers aren't settled, and are only for information. The charges that came out stable are +4, +3, −1 and −2. With the Fermi level at the valence-band top, the formation energy came out at 2.79 eV at a charge of +1 and 4.38 eV or less at 0. A bound isn't a run's energy, but that of the next charge with a weakly bound carrier added. Counted from the valence-band top, the runs put the level (+4/+3) at 0.70 eV and the level (+3/−1) at 0.92 eV.", "Only the nearest neighbours are listed, so longer bonds may be left out. HSE06 often makes so wide a gap too narrow, by a few tenths of an eV or, in the widest, by over 2 eV, so levels may lie further from one edge or both than is given, and one just inside the true gap may be missed. The edges' error also passes into the formation energies of charged states, and of those with a shallow or localised carrier.", "Another form of this crystal is 4 meV per atom lower, so this one may be unstable to a distortion that this supercell can't hold."]}, "run_times": {"this_property": ["Our DFT code, r²SCAN single point (16 atoms, 4×4×4 k-mesh): 9 s on 4 vCPUs (AMD EPYC).", "Our DFT code, HSE06 single point (16 atoms, 4×4×4 k-mesh): 20 s on 16 vCPUs (AMD EPYC).", "Our DFT code, r²SCAN single point with band energies (16 atoms, 4×4×4 k-mesh, bands at 4 k-points): 9 s on 4 vCPUs (AMD EPYC).", "Our DFT code, r²SCAN DFPT Γ-point phonons, permittivity and Born charges with their ground state (16 atoms, 4×4×4 k-mesh, further k-points of its own for the field's response): 19 s on 16 vCPUs (AMD EPYC).", "pydefect, finite-size charge corrections, 50 runs: 1 to 4 s each on 4 vCPUs, summing to 1.9 min.", "Its runs, timed or not, include those on the perfect crystal, and any on an element, but not those behind its hull of competing phases."]}}